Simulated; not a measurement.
{"formula": "CaEuI4", "space_group": "P2/m", "property": "refractive index and optical absorption", "method": {"name": "r²SCAN+rVV10 by independent particles, moved to HSE06's gap, without excitons, local fields, phonons or spin–orbit coupling", "program": "dft", "known_error": "We have no test on magnets, and in our tests on 54 other crystals with direct gaps over 1.2 eV, it missed the refractive index measured below the gap by 3% on average."}, "notes": ["Spin–orbit coupling, which is left out, narrows the band gap by an estimated 0.28 eV, and may move the onsets by as much.", "The onsets share the error of HSE06's gap. In our tests on three rock-salt chalcogenides of divalent europium, HSE06's gap was 1 to 1.5 eV narrower than the measured one, and we have no test on its other compounds.", "The remaining notes are on the crystal's structure and ground state.", "r²SCAN can make the volume of a compound of divalent Eu 5% too small.", "r²SCAN puts europium's filled 4f states too high, so the real gap may be much wider than r²SCAN's.", "With spin–orbit coupling a gap in r²SCAN+rVV10 is usually too narrow, so it needn't be nearer the real one than the gap without.", "r²SCAN+rVV10 can choose the wrong magnetic order, or give one to a crystal that really has none."], "caution": "Some of these results are doubtful; see the notes after them.", "structure": {"cell": {"a": 7.918, "b": 4.557, "c": 7.48, "beta": 110.5}, "sites": [["Ca", "1a", 0, 0, 0], ["Eu", "1e", 0.5, 0.5, 0], ["I", "2m", 0.2385, 0, 0.7426], ["I", "2n", 0.2421, 0.5, 0.2535]], "relaxed_in": "r²SCAN+rVV10", "starting_structure": "a calculated one from the Alexandria database"}, "values": {"refractive_index_at_long_wavelengths": 1.86, "electronic_permittivity": 3.47, "refractive_index_at_589_nm": 1.91, "refractive_index_at_589_nm_by_polarisation": {"perpendicular to the ab plane": 1.88, "along a": 1.92, "along b": 1.93}, "birefringence_at_long_wavelengths": 0.039, "birefringence_at_589_nm": 0.054, "abbe_number": 21, "onset_of_direct_absorption_at_1_per_μm_eV": 3.13, "onset_above_band_gap_eV": 0.07, "onset_of_direct_absorption_at_10_per_μm_eV": 6.61, "direct_absorption_at_589_nm_per_μm": 0, "efficiency_of_an_ideal_solar_cell_0.5_μm_thick_by_direct_absorption_percent": 3.3}, "ground_state": {"method": "r²SCAN+rVV10", "program": "dft", "energy_above_hull_meV_per_atom": 10, "magnetic_order": "ferromagnetic", "kind_of_order_is_decided_in_this_method": false}, "notes_on_the_results": {"notes": ["Every transition is moved up by 2.03 eV, which makes the least direct gap 3.07 eV, as in HSE06. That is also its band gap.", "The transition across r²SCAN+rVV10's least direct gap, at Γ, is weak: its Kane energy 2|p|²/m is 0.16 eV, as a mean over polarisations. That is summed over the 2 transitions within about 0.03 eV of the lowest. No transition at that point up to 3.0 eV higher has a mean Kane energy of 1 eV.", "Some polarisation reaches 1 per μm at 3.08 eV, and at 3.22 eV all of them do, a spread of 0.14 eV. The first polarisation lies along b and the last along c, 90° apart.", "Up to 10 eV, the mean ε₂, smoothed by 0.1 eV, has peaks of 0.72 at 3.5 eV, 0.36 at 5.7 eV, 5.0 at 7.2 eV and 6.9 at 9.2 eV.", "Sunlight (AM1.5G) offers 1.5 mA/cm² above the band gap of 3.07 eV, of which a film 500 nm thick on a mirror, with no reflection at its front, absorbs 1.3. With only the radiative loss of a perfect absorber with that gap, a film's efficiency would be 3.3%. That is as uncertain as the absorption near the edge.", "The shift exceeds the gap that it corrects, so the strength of the absorption near the edge is uncertain. Where that absorption is strong, the index is uncertain too, even at long wavelengths. In a magnet one shift for all transitions is crude, and those within an ion's own shell, which colour many such crystals, are missing. Local fields would lower the index and the absorption most for light polarised perpendicular to its layers. In our tests on four layered semiconductors, that index less the one within the layers was 0.2 to 0.6 too high, so a large birefringence may be half the real one, and a small one many times too small or of the wrong sign. If p, d or f levels of I form a band edge, spin–orbit coupling mixes them, which can brighten a weak or forbidden transition, though not one that parity forbids, and can shrink the spread between polarisations. r²SCAN+rVV10 misplaces the f levels of Eu, so the transitions from or to them are unreliable.", "The remaining notes are on the crystal's structure and ground state.", "The magnetic order is undecided, since the lowest states are too close to rank with confidence.", "The gap depends on the order: in r²SCAN+rVV10 and on the same k-points, another state, with opposed spins and no net moment, has a gap that is 0.10 eV wider."]}, "run_times": {"this_property": ["HSE06 single point with band energies (6 atoms, 45 k-points, bands at 9 k-points, spin-polarised): 34 s on 16 vCPUs (Intel Xeon).", "r²SCAN+rVV10 single point with independent-particle optics (6 atoms, 160 k-points, 111 bands, k·p interpolation between the k-points, spin-polarised): 58 s on 16 vCPUs (Intel Xeon).", "r²SCAN+rVV10 single point with independent-particle optics (6 atoms, 160 k-points, 1 k-point for the optics, 29 empty bands, spin-polarised): 36 s on 16 vCPUs (Intel Xeon).", "Together these used 34 vCPU-minutes."]}}